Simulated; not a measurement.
{"formula": "MgZn2O3", "space_group": "Imm2", "property": "point defect", "of": {"defect": "interstitial O"}, "method": {"name": "r²SCAN supercell at one k-point, searched from several starting structures in PBEsol, corrected for its size, and set against HSE06's band edges", "program": "VASP 6.6.1, with our DFT code for the band edges and the permittivity, and pydefect 0.10.1 for the correction"}, "notes": ["Charges from +2 to −2 were calculated, in a supercell of 54 atoms whose images lie 9.6 Å apart. There, at one mean-value k-point, away from Γ, VASP relaxed 18 defect structures with PBEsol, and then, with r²SCAN, the best at each charge that the defect held. A relaxation stops, often at its first step in the second functional, once it is predicted to gain under 4 meV more in the first or 8 meV in the second, and that gain is counted. One that runs out of steps may have up to 50 meV left. The size correction (after Kumagai and Oba) uses a static permittivity of 7.5 to 7.8 by axis.", "O₂ is taken as no richer than at 1000 K and 1 bar, and all else is at 0 K.", "The remaining notes are on the crystal's structure and ground state.", "The gap of an oxide of Zn, Cd, In or tetravalent Sn in r²SCAN is often half the real one."], "caution": "Some of these results are doubtful; see the notes after them.", "values": {"host_band_gap_eV": 3.21, "stable_charges": [0, -1], "further_charges_may_be_stable": true, "transition_levels": [{"charges": "0/-1", "above_valence_band_eV": 2.73, "below_conduction_band_eV": 0.48}], "formation_energy_with_fermi_level_at_valence_band_top_eV": {"0": 3.06, "-1": 5.79, "-2": 9.15}, "formation_energy_with_fermi_level_in_mid_gap_eV": 3.06, "growth_for_these_energies": {"favours_the_defect": "most", "chemical_potentials_from_elements_at_0_K_eV": {"O": -1.1}, "in_equilibrium_with": ["the phases into which the crystal would decompose, in its place", "O₂ gas at 1000 K and 1 bar"]}, "opposite_growth": {"chemical_potentials_from_elements_at_0_K_eV": {"O": -3.27}, "in_equilibrium_with": ["the phases into which the crystal would decompose, in its place", "elemental Zn", "solid ZnO from the Materials Project"], "adds_to_formation_energy_eV": 2.17}, "unpaired_electrons": {"0": 0, "-1": 1}, "capture_of_a_carrier": {"charge_before": -1, "captures": "hole", "zero_phonon_line_eV": 2.73, "relaxation_energy_eV": 1.38, "mean_phonon_energy_meV": null, "huang_rhys_factor": null, "classical_barrier_to_nonradiative_capture_eV": null, "emission_peak_if_radiative_eV": 1.35, "emission_width_at_300_K_eV": 0.64}}, "structure": {"cell": {"a": 3.231, "b": 9.662, "c": 4.536}, "sites": [["Mg", "2a", 0, 0, 0], ["Zn", "4d", 0, 0.3333, 0.9961], ["O", "2b", 0, 0.5, 0.7443], ["O", "4d", 0, 0.1656, 0.7481]], "relaxed_in": "r²SCAN", "starting_structure": "a calculated one from the Alexandria database"}, "ground_state": {"method": "r²SCAN", "program": "our DFT code", "energy_above_hull_meV_per_atom": 47, "magnetic_order": "none"}, "notes_on_the_results": {"notes": ["Aligned by the mean electrostatic potential, HSE06's valence-band top lies 0.91 eV below r²SCAN's, and its conduction-band bottom 0.31 eV above r²SCAN's, whose gap is 1.98 eV with the supercell's settings. Unless it is said below, a deep level stays put while those edges move, so its depth changes by that edge's shift.", "It isn't known whether the defect can turn positive.", "At a charge of −1, with one unpaired electron and 41% of the atoms' spin on one O, it has 2 Zn at 1.89 Å and 2 Mg at 1.92 Å. At a charge of 0, it has 1 O at 1.50 Å, and one O atom has moved 0.9 Å away from it.", "These energies put the crystal 47 meV per atom above its competing phases of other formulas, so it is taken as level with them, which narrows the chemical potentials' range or fixes them. From its element at 0 K, whatever else that would form, it costs 1.10 eV less.", "At a charge of −1 the defect can capture a hole from the valence-band top, which frees 2.73 eV. The atoms then rearrange, by 18.9 amu^½ Å in mass-weighted distance, and give 1.38 eV to phonons, so the emission peaks at 1.35 eV. Of that relaxation, 0.27 eV is the correction for the cell's size, mostly for the ions' polarisation beyond it. The motion and its forces are only those within the cell. An atom moves by 1.5 Å or more, so that distance is too long if a like site lies nearer. By the forces that set off that motion, the phonons' mean energy is 19 meV, and so the Huang–Rhys factor is 74. That makes the band 0.38 eV wide at half its height in the cold, and 0.64 eV at 300 K. The two states' parabolas cross 0.33 eV up, which is the classical barrier to capture without light. Any error in HSE06's gap passes into these energies. One pair of parabolas doesn't describe so long a move, so the phonons' energy, the Huang–Rhys factor and the barrier can't be trusted. In our tests in GaN, this method's emission peaks were 0.15 to 0.9 eV too low.", "This method gives each carrier all of its band edge's move from r²SCAN to HSE06, or none of it, though a carrier may really take a part. Carriers that several atoms near the defect share are given none, which may leave the calculated state too low at a charge of +2 and +1. So the energy at a charge of +2 or +1 turns on that, and isn't settled.", "These numbers aren't settled, and are only for information. With the Fermi level at the valence-band top, the formation energy came out at 3.19 eV at a charge of +2 and 3.11 eV at +1.", "Each charge's spin was chosen at a k-point that splits degenerate levels, and in PBEsol unless another came close there, so a higher one may be the true one. Only its likeliest places were calculated, so a lower one may have been missed. Only the nearest neighbours are listed, so longer bonds may be left out. HSE06 often makes so wide a gap too narrow, by a few tenths of an eV or, in the widest, by over 2 eV, so levels may lie further from one edge or both than is given, and one just inside the true gap may be missed. The edges' error also passes into the formation energies of charged states, and of those with a shallow or localised carrier."], "on_the_method": {"known_error": "This sort of defect wasn't checked systematically, but donors' levels deeper than 0.1 eV were 0.4 eV from measured ones on average, and anion vacancies' 0.6 eV; formation energies were 0.5 eV off for Schottky and Frenkel pairs, nearly all in halides, and a like calculation of neutral oxygen vacancies was 0.8 eV off."}}, "run_times": {"this_property": ["Our DFT code, r²SCAN single point (6 atoms, 128 k-points): 6 s on 4 vCPUs (AMD EPYC).", "Our DFT code, HSE06 single point with band energies (6 atoms, 135 k-points, bands at 1 k-point): 20 s on 16 vCPUs (AMD EPYC).", "Our DFT code, r²SCAN single point with band energies (6 atoms, 243 k-points, bands at 4 k-points): 9 s on 4 vCPUs (AMD EPYC).", "Our DFT code, r²SCAN DFPT Γ-point phonons, permittivity and Born charges with their ground state (6 atoms, 192 k-points, further k-points of its own for the field's response): 48 s on 4 vCPUs (Intel Xeon 6975P-C).", "pydefect, finite-size charge corrections, 21 runs: 2 to 4 s each on 4 vCPUs (AMD EPYC), summing to 61 s.", "Its runs, timed or not, include those on the perfect crystal, and any on an element, but not those behind its hull of competing phases."]}}